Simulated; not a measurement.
{"formula": "Y2Ni2Cu", "space_group": "C2/c", "property": "Bader charges", "method": {"name": "r²SCAN, with Bader's analysis of the density", "program": "our DFT code", "known_error": "In our tests on over 100 crystals, our DFT code's and VASP's mean charges of an element differed by 0.01 e in the median, and by about 0.3 e at most, in perchlorates, where our DFT code's match a calculation with all the electrons."}, "notes": ["A Bader charge is not an oxidation state: in a salt it's usually smaller, and in an alloy it also counts how the atoms share the space.", "Our own script averages the atoms' charges, and gives any maximum of the density on a bond between two like atoms of a non-metal or metalloid to those atoms.", "Electrons between the atoms, as in an electride, count as an atom's unless the density has a maximum there."], "caution": "The crystal's structure or ground state is in some doubt; see the notes after the results.", "values": {"mean_charges_e": {"Y": 1.51, "Ni": -1.1, "Cu": -0.82}, "mean_basin_volumes_Å3": {"Y": 16.0, "Ni": 18.9, "Cu": 19.1}}, "structure": {"cell": {"a": 9.168, "b": 5.268, "c": 7.613, "beta": 104.63}, "sites": [["Y", "8f", 0.1483, 0.1427, 0.1485], ["Ni", "8f", 0.1353, 0.3631, 0.5031], ["Cu", "4e", 0, 0.6482, 0.25]], "relaxed_in": "r²SCAN", "starting_structure": "a calculated one from the Alexandria database"}, "ground_state": {"method": "r²SCAN", "program": "our DFT code", "energy_above_hull_meV_per_atom": 17, "magnetic_order": "none"}, "notes_on_the_results": {"notes": ["The remaining notes are on the crystal's structure and ground state.", "The crystal lies 17 meV per atom above another structure of this formula, one from Alexandria in space group Immm."]}, "run_times": {"this_property": ["Our DFT code, r²SCAN single point with Bader charges (10 atoms, 576 k-points): 21 s on 16 vCPUs (AMD EPYC)."]}}